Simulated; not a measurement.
{"formula": "SrMg3In2", "space_group": "C2/m", "property": "electric field gradients and quadrupole couplings", "method": {"name": "r²SCAN", "program": "dft", "known_error": "In our tests on 74 crystals, 83 quadrupole couplings of various elements lay typically 10% from the measured ones, and within 25% four times in five, though small ones can be far off."}, "notes": ["The gradients are for atoms at rest. Vzz is the tensor's principal value of largest size. A coupling is the size of eQVzz/h, for the isotope's tabulated quadrupole moment Q (Stone, IAEA, INDC(NDS)-0833, 2021). A site's number counts its element's sites in the structure's order.", "Spin–orbit coupling is left out, which can move the gradients at and beside In. In our tests it moved some heavy elements' by next to nothing, and Bi's in Bi₂Se₃ by over half."], "caution": "Some of these results are doubtful; see the notes after them.", "structure": {"cell": {"a": 17.156, "b": 4.739, "c": 8.996, "beta": 115.5}, "sites": [["Sr", "4i", 0.1485, 0, 0.0639], ["Mg", "4i", 0.0406, 0, 0.3714], ["Mg", "4i", 0.3144, 0, 0.5389], ["Mg", "4i", 0.4061, 0, 0.3175], ["In", "4i", 0.195, 0, 0.701], ["In", "4i", 0.4767, 0, 0.8322]], "relaxed_in": "r²SCAN", "starting_structure": "a calculated one from the Alexandria database"}, "values": {"sites": {"Sr": {"Vzz_1e21_V_per_m2": 0.99, "asymmetry": 0.66, "isotope": "87Sr", "quadrupole_coupling_size_MHz": 7.27, "highest_NQR_line_MHz": 1.17}, "Mg1": {"Vzz_1e21_V_per_m2": 1.1, "asymmetry": 0.42, "isotope": "25Mg", "quadrupole_coupling_size_MHz": 5.27, "highest_NQR_line_MHz": 1.53}, "Mg2": {"Vzz_1e21_V_per_m2": -0.31, "asymmetry": 0.55, "isotope": "25Mg", "quadrupole_coupling_size_MHz": 1.49, "highest_NQR_line_MHz": 0.425}, "Mg3": {"Vzz_1e21_V_per_m2": 1.51, "asymmetry": 0.34, "isotope": "25Mg", "quadrupole_coupling_size_MHz": 7.27, "highest_NQR_line_MHz": 2.13}, "In1": {"Vzz_1e21_V_per_m2": 6.28, "asymmetry": 0.19, "Vzz_axis": "at 55° to its shortest bond (to Mg)", "isotope": "115In", "quadrupole_coupling_size_MHz": 117, "highest_NQR_line_MHz": 19.5}, "In2": {"Vzz_1e21_V_per_m2": -2.2, "asymmetry": 0.07, "Vzz_axis": "at 21° to its shortest bond (to In)", "isotope": "115In", "quadrupole_coupling_size_MHz": 41.1, "highest_NQR_line_MHz": 6.85}}}, "ground_state": {"method": "r²SCAN", "program": "dft", "energy_above_hull_meV_per_atom": 18, "magnetic_order": "none"}, "notes_on_the_results": {"notes": ["At In2, a coarser mesh of k-points changes the gradient by 7%.", "By Löwdin's projections, In1's p orbital along the axis of Vzz holds 1.06 electrons, and the two across it 1.17 each on average; In2's p orbital along the axis of Vzz holds 1.03 electrons, and the two across it 1.05 each on average. These counts move charge from anions to cations, so they compare only between sites with like neighbours, and to about 0.03 electron. In our tests an imbalance of under 0.2 electron followed the gradient poorly.", "At Sr, Mg1, Mg2 and Mg3, a coarser mesh of k-points may change the gradient by up to a quarter, or by 0.04 × 10²¹ V/m² where it is small."]}, "run_times": {"this_property": ["r²SCAN single point with electric field gradients, 2 runs (12 atoms): 12 s (288 k-points) and 20 s (588 k-points) on 16 vCPUs (AMD EPYC).", "r²SCAN single point (12 atoms, 288 k-points): 16 s on 16 vCPUs (AMD EPYC).", "Together these used 13 vCPU-minutes."]}}